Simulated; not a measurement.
{"material": "amorphous C₆₁H₃₉ at 1.629 g/cm³", "nominal_atomic_percent": {"C": 61.0, "H": 39.0}, "how_its_cells_were_made": "Learned potentials (NEPs) cooled 6 melts of about 138 atoms (starting temperature 4000 K) at 8.8 to 140 K/ps, at the stated density. Of several coolings of each, the amorphous one of lowest energy was annealed by the learned potential PET-MAD. The amorphous ones were 6 from NEP89. VASP, in r²SCAN+rVV10 without spin, then relaxed each glass's atoms at 0 K. Springs hindered gas molecules from forming while it was hot. The density is an input. So fast a quench leaves far more dangling bonds than a real film has, and the composition may really crystallise or unmix.", "remarks": ["Some of these results are doubtful; see the notes after them."], "cell": "Number 2 of 5. One cell's values scatter about the glass's.", "atoms_in_the_cell": {"C": 85, "H": 54}, "structure": {"method": "A learned potential's quench, last relaxed in r²SCAN+rVV10 by our DFT code.", "cubic_cell_side_angstrom": 10.311, "positions_angstrom": {"C": [[9.55, 8.04, 7.92], [8.01, 8.9, 4.45], [4.71, 8.22, 6.55], [6.96, 6.8, 9.99], [6.28, 9.02, 0.65], [6.91, 8.28, 9.97], [0.77, 6.26, 8.22], [8.29, 7.69, 2.37], [9.42, 6.04, 6.41], [5.95, 8.58, 3.15], [2.16, 0.11, 3.17], [10.21, 10.27, 8.71], [4.08, 9.05, 1.47], [2.49, 7.25, 5.9], [7.74, 4.22, 6.67], [4.08, 4.45, 10.16], [2.06, 4.27, 8.7], [7.35, 4.24, 5.34], [2.96, 5.04, 9.52], [1.8, 4.63, 4.61], [4.18, 2.21, 4.91], [2.74, 4.27, 5.57], [8.71, 4.28, 0.57], [2.5, 6.33, 9.92], [6.45, 2.85, 3.45], [4.13, 0.16, 1.74], [4.64, 5.96, 5.65], [8.86, 2.04, 8.24], [3.18, 7.05, 0.58], [7.89, 6.27, 2.02], [9.07, 4.7, 6.98], [9.94, 5.07, 2.65], [5.75, 4.2, 8.27], [7.31, 1.64, 3.56], [0.93, 0.76, 9.15], [7.87, 10.28, 9.13], [6.98, 3.7, 7.82], [10.04, 2.74, 8.17], [7.59, 8.95, 8.97], [0.74, 3.8, 4.37], [6.24, 3.6, 4.73], [5.62, 3.14, 2.39], [4.92, 4.37, 2.31], [5.41, 6.92, 1.47], [1.2, 8.33, 9.38], [2.07, 9.15, 10.18], [10.16, 3.87, 3.25], [4.21, 6.33, 1.24], [5.81, 2.74, 10.19], [4.11, 4.63, 5.55], [4.9, 1.02, 6.95], [1.47, 6.96, 9.19], [3.09, 8.47, 0.69], [8.09, 8.31, 7.73], [8.91, 0.57, 8.24], [9.31, 8.31, 1.76], [7.57, 2.63, 8.51], [7.44, 8.4, 3.35], [8.77, 1.85, 3.99], [5.42, 8.37, 1.7], [9.09, 5.43, 1.48], [10.08, 4.11, 7.74], [6.89, 2.09, 9.62], [4.17, 9.03, 7.47], [3.97, 7.09, 6.01], [0.95, 2.13, 8.68], [4.28, 4.88, 1.21], [0.08, 8.88, 8.71], [5.25, 0.82, 1.29], [2.09, 2.86, 8.82], [4.92, 3.5, 5.21], [4.79, 10.27, 8.01], [6.28, 0.1, 0.6], [5.17, 3.76, 9.49], [3.91, 1.34, 6.11], [5.23, 2.29, 1.18], [0.93, 4.86, 8.13], [3.02, 0.79, 2.41], [10.03, 6.84, 7.51], [2.55, 0.72, 6.21], [9.61, 2.52, 2.88], [7.16, 0.74, 10.03], [1.95, 0.2, 9.96], [6.69, 6.23, 1.07], [9.63, 9.75, 1.8]], "H": [[4.17, 2.55, 1.08], [8.72, 0.27, 7.2], [8.56, 6.54, 5.96], [9.6, 10.16, 0.79], [5.78, 10.05, 8.37], [7.85, 8.95, 6.88], [0.16, 1.88, 2.64], [4.22, 0.32, 8.87], [7.54, 5.78, 2.94], [7.3, 1.08, 2.63], [5.87, 1.49, 6.81], [9.7, 6.08, 0.85], [5.74, 8.35, 6.24], [5.72, 6.02, 5.64], [5.4, 7.89, 3.79], [2.25, 9.35, 3.32], [2.02, 5.44, 3.92], [7.94, 3.65, 1.0], [5.68, 9.59, 3.48], [4.77, 1.61, 4.22], [5.27, 5.01, 7.74], [2.23, 7.42, 4.85], [8.81, 2.43, 4.91], [9.93, 7.74, 1.07], [3.17, 8.8, 7.82], [2.98, 2.39, 9.22], [9.02, 2.54, 1.97], [1.99, 6.33, 6.19], [1.76, 1.41, 5.9], [6.22, 6.38, 9.3], [0.64, 2.93, 5.02], [7.57, 7.37, 7.55], [8.33, 4.63, 9.93], [8.13, 4.56, 4.66], [1.37, 0.62, 3.71], [7.42, 9.49, 5.14], [2.91, 1.87, 2.34], [6.48, 5.18, 0.93], [2.66, 0.88, 0.1], [6.85, 0.99, 4.32], [9.58, 3.67, 0.36], [2.1, 8.08, 6.47], [2.49, 10.16, 5.55], [2.51, 3.37, 6.12], [0.34, 9.92, 2.15], [2.33, 0.38, 7.22], [10.18, 5.93, 5.62], [7.94, 6.48, 9.62], [5.02, 5.06, 3.13], [8.94, 10.3, 2.42], [9.19, 0.87, 4.24], [9.06, 8.76, 4.66], [0.08, 5.93, 3.12], [3.25, 2.42, 4.39]]}}, "density": {"method": "It's an input.", "g_per_cm3": 1.63}, "pressure": {"method": "The static pressure at that density, in r²SCAN+rVV10 by our DFT code.", "known_error": "It was within 1.5 GPa of VASP's in 19 films. It depends on the quench, and isn't a prediction of a deposited film's stress.", "gpa": 4.2}, "thermal_conductivity": {"method": "Calculated by the harmonic theory of Allen and Feldman, in r²SCAN+rVV10 without spin, by our plane-wave PAW DFT code. That relaxed the cell's atoms again at its volume, to 0.003 eV/Å, and found its force constants by perturbation theory, at 500 eV and the k-point (¼, ¼, ¼). They were interpolated to 4×4×4 wavevectors. The long-ranged forces of the Born charges are left out in this cell, and the levels there are smeared by 0.05 eV. A mode's diffusivity sums its couplings to the others by the heat flux, and we gave that sum's delta function a Gaussian's standard deviation of 2.5 meV, which is four spacings of the lower half of the modes. The modes have Bose–Einstein statistics, and the structure is frozen at every temperature. Anharmonicity, the long free paths of sound waves, any electrons' heat and a film's interfaces are left out.", "known_error": "It failed its check, and can read far too low. For 17 films of silicon nitride, silicon and carbon at room temperature, it gave a median 0.7 of the measured value, and 0.4 to 1.0 for eight in ten. It told them apart no better than one constant does. Hydrogenated silicon came out at a third of the measured value, and a bulk diamond-like carbon at under a tenth. Three carbon films read 0.8 to 1.5 at room temperature, and 0.4 to 0.9 at 100 K.", "at_300_k_w_per_m_k": 0.971, "along_x_y_and_z_at_300_k_w_per_m_k": [1.04, 1.42, 0.455], "by_temperature_w_per_m_k": {"100 K": 0.322, "150 K": 0.513, "200 K": 0.689, "250 K": 0.842, "300 K": 0.971, "400 K": 1.17, "500 K": 1.31, "600 K": 1.4}, "notes_on_the_results": {"cautions": ["Its response to a field was very uneven, or off by over 10% by the program's estimate, so it was run again without the field."]}}, "notes_on_the_results": {"remarks": ["At this density 1 of the 6 melts ended with a large hole, or with no network that runs through the cell in all three directions, and is left out.", "The cells together hold free molecules, which a real film might lose: 1 C4H8, 1 CH4."]}, "run_times": ["r²SCAN+rVV10 relaxation, perturbation theory with a field and Allen–Feldman sums in our DFT code (139 atoms): 948 s on 16 vCPUs (AMD EPYC).", "r²SCAN+rVV10 relaxation, perturbation theory and Allen–Feldman sums in our DFT code (139 atoms): 790 s on 16 vCPUs (AMD EPYC)."]}